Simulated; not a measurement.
{"series": "A metal's adatom takes a ligand from the terrace and desorbs (the element that it takes: F; the atoms of that element that it already has: 3; its other ligands, which are O atoms: 0; the atoms of that element on the cell's terrace: 1)", "what_changes": "the metal and its face", "about": "These values are gathered from the members' own records, and the series may have further members that aren't given here. A pair of members is compared in the methods that have both. The methods disagree on it if two put it in opposite orders, each by more than any stated margin, and it's otherwise too close to tell if one is within that margin. Signs are counted likewise. A percentage is null where the mean size is within the margin. Agreement between methods doesn't show that they're right.", "quantities": [{"quantity": "the barrier to the ligand's uptake, from the lowest earlier minimum, in eV"}, {"quantity": "the reaction energy of the ligand's uptake, to the lowest adsorbed product found, in eV", "methods_and_checks": [{"for": ["Ir on Ir(111)", "Mo on Mo(110)", "Nb on Nb(110)", "Pt on Pt(111)", "Re on Re(0001)", "Ru on Ru(0001)", "Ru on RuAl(110)", "Ta on Ta(110)", "W on W(110)"], "about": "Plane-wave PAW DFT on slabs in the DFT code, with no zero-point terms. A learned potential proposed the structures, r²SCAN+rVV10 converged them, and any other method is a single point on those. This sort of step hasn't been checked against measurements. In a related check of 14 measured bonds of H, O, Cl and I atoms to metals, r²SCAN+rVV10 overbound by a mean 12% (28% in the four with a halogen), where RPBE erred by 5%. RPBE has no dispersion term, so can put a state that dispersion binds, as it does a large adsorbed molecule, far too high. The methods' agreement is therefore also counted without it."}, {"for": ["Rh on Rh(111)", "Ru on Ru(10-10)", "Ti on Ti(0001)"], "about": "Plane-wave PAW DFT on slabs in the DFT code, with no zero-point terms. A learned potential proposed the structures, r²SCAN+rVV10 converged them, and any other method is a single point on those. This sort of step hasn't been checked against measurements. In a related check of 14 measured bonds of H, O, Cl and I atoms to metals, r²SCAN+rVV10 overbound by a mean 12% (28% in the four with a halogen), where RPBE erred by 5%. The methods' agreement is therefore also counted without them."}]}, {"quantity": "the desorption energy of the lowest adsorbed product found, in eV", "methods_and_checks": [{"for": ["Ir on Ir(111)", "Mo on Mo(110)", "Nb on Nb(110)", "Pt on Pt(111)", "Re on Re(0001)", "Ru on Ru(0001)", "Ru on RuAl(110)", "Ta on Ta(110)", "W on W(110)"], "about": "Plane-wave PAW DFT on slabs in the DFT code, with no zero-point terms. A learned potential proposed the structures, r²SCAN+rVV10 converged them, and any other method is a single point on those. This sort of step hasn't been checked against measurements. In a related check of 14 measured bonds of H, O, Cl and I atoms to metals, r²SCAN+rVV10 overbound by a mean 12% (28% in the four with a halogen), where RPBE erred by 5%. RPBE has no dispersion term, so can put a state that dispersion binds, as it does a large adsorbed molecule, far too high. The methods' agreement is therefore also counted without it."}, {"for": ["Rh on Rh(111)", "Ru on Ru(10-10)", "Ti on Ti(0001)"], "about": "Plane-wave PAW DFT on slabs in the DFT code, with no zero-point terms. A learned potential proposed the structures, r²SCAN+rVV10 converged them, and any other method is a single point on those. This sort of step hasn't been checked against measurements. In a related check of 14 measured bonds of H, O, Cl and I atoms to metals, r²SCAN+rVV10 overbound by a mean 12% (28% in the four with a halogen), where RPBE erred by 5%. The methods' agreement is therefore also counted without them."}], "agreement": {"margin": 0.03, "rev-vdW-DF2 against r²SCAN+rVV10": {"on_each_pair's_order": {"agree": 58, "disagree": 4, "too_close_to_tell": 4}, "mean_difference": -0.312, "mean_absolute_difference_as_percent_of_the_mean_size": 7.8}, "RPBE against r²SCAN+rVV10": {"on_each_pair's_order": {"agree": 60, "disagree": 3, "too_close_to_tell": 3}, "mean_difference": -1.74, "mean_absolute_difference_as_percent_of_the_mean_size": 41.3}}}, {"quantity": "the reaction energy, to the product in the gas, in eV", "methods_and_checks": [{"for": ["Ir on Ir(111)", "Mo on Mo(110)", "Nb on Nb(110)", "Pt on Pt(111)", "Re on Re(0001)", "Ru on Ru(0001)", "Ru on RuAl(110)", "Ta on Ta(110)", "W on W(110)"], "about": "Plane-wave PAW DFT on slabs in the DFT code, with no zero-point terms. A learned potential proposed the structures, r²SCAN+rVV10 converged them, and any other method is a single point on those. This sort of step hasn't been checked against measurements. In a related check of 14 measured bonds of H, O, Cl and I atoms to metals, r²SCAN+rVV10 overbound by a mean 12% (28% in the four with a halogen), where RPBE erred by 5%. RPBE has no dispersion term, so can put a state that dispersion binds, as it does a large adsorbed molecule, far too high. The methods' agreement is therefore also counted without it."}, {"for": ["Rh on Rh(111)", "Ru on Ru(10-10)", "Ti on Ti(0001)"], "about": "Plane-wave PAW DFT on slabs in the DFT code, with no zero-point terms. A learned potential proposed the structures, r²SCAN+rVV10 converged them, and any other method is a single point on those. This sort of step hasn't been checked against measurements. In a related check of 14 measured bonds of H, O, Cl and I atoms to metals, r²SCAN+rVV10 overbound by a mean 12% (28% in the four with a halogen), where RPBE erred by 5%. The methods' agreement is therefore also counted without them."}], "agreement": {"margin": 0.03, "rev-vdW-DF2 against r²SCAN+rVV10": {"on_each_pair's_order": {"agree": 62, "disagree": 2, "too_close_to_tell": 2}, "mean_difference": -0.293, "mean_absolute_difference_as_percent_of_the_mean_size": 7.1}, "RPBE against r²SCAN+rVV10": {"on_each_pair's_order": {"agree": 62, "disagree": 3, "too_close_to_tell": 1}, "mean_difference": -1.72, "mean_absolute_difference_as_percent_of_the_mean_size": 39.4}}}]}